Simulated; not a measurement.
{"case": "O as an interstitial at the interface of Ge on Si(111)", "method": "The results below are calculated by density functional theory, and not measured. Each follows the name of its functional. The learned potential PET-MAD relaxed 145 starting structures. From its lowest, the roomiest holes and displacements of the best, r²SCAN in our DFT code (PAW, 500 eV, Gaussian smearing of 0.1 eV) relaxed 29 to 0.02 eV/Å on a shifted 3×3 k-mesh, and gave the listed sites' values on 9×9. The cell keeps the clean superlattice's size. HSE06, also in our DFT code, ran on the whole cell at r²SCAN's structures. Its value is its difference from r²SCAN on 3×3, added to r²SCAN's. Taking that on 2×2 instead moves the energies and shifts that are given by up to 0.02 eV. Band edges are the bulk crystal's in the same functional, placed in the cell by the potential at its atoms. A site has spin only where a moment is given. Nothing has spin–orbit coupling.", "check_against_measurements": "Eight partition energies, of B, P and As between Si or Ge and SiGe and of Be and Zn at junctions on GaAs and InP, were compared with values worked out from measured concentrations, after scaling to the measured alloy where that differed. r²SCAN had the preferred side right in all eight and missed them by 0.05 eV (root mean square), and HSE06 by 0.07 eV, against 0.12 eV for guessing no preference. Arsenic was tested only against Ge, and the values on Si are means over two ordered alloys, of which that with 25% Ge gave P no preference. No measurement tested the segregation energies to the interface itself, the shifts, the offsets, any interstitial, any other dopant or host, or any other sort of junction.", "numerical_checks": "In 13 cases at such junctions, r²SCAN single points in VASP came within 0.02 eV of our DFT code's for one segregation energy each and any shift, and a finer k-mesh moved those by up to 0.02 eV. A longer search found no lower site for that energy. In eight more, with Li, Na, Cu, Br, Tl, Pb, Sc and Cd, r²SCAN in VASP came within 0.03 eV.", "limits": "This is one ordered interface at 0 K, with one dopant atom in each cell. It has no steps, dislocations, vacancies, clusters or second phases, which can dominate a real sample, and nothing tests whether so much of the dopant would dissolve.", "interface": "Calculated figures here are r²SCAN's, unless another method is named. The cell is a coherent (111) superlattice of 28 Å of Si and 30 Å of Ge, in the diamond structure, at r²SCAN's lattice constant of Si (a = 5.444 Å). The Ge is compressed by 4.1% in the plane. The interfaces lie between bilayers. In r²SCAN the clean cell has a gap of only 0.11 eV on a k-mesh through Γ, so a small shift of the bands can move charge between the layers. The atoms and the period were relaxed in r²SCAN from the ideal lattice's sites. No intermixed or stepped interface was tried, and there are no dislocations.", "definitions": "The segregation energy is that of the cell with O on the lowest site found at the interface, less that with it on the lowest found in one side's interior, both as an interstitial. It is negative where the dopant prefers the interface, which reaches from about 3.2 Å under the boundary to 3.3 Å over it. The boundary is the height at which Si, below, meets Ge. The energies in sites count from that lowest site at the interface. Every cell is neutral and has one dopant, so in an interior too the dopants form a sheet. Its carriers can pass to the other side, 1 to 2 nm away, so that reference isn't a bulk crystal's at a set Fermi level. The shift is the rise that the dopant gives to the bands of Ge against those of Si, from the electrostatic potential at each side's deep atoms, followed along its slope to the boundary. Only one of the cell's two interfaces is doped. An offset is the edge of Ge less that of Si. O was also tried in place of Ge or Si, with DFT only where the potential put that near the lowest. Sites that replace different atoms are compared at the chemical potentials that the crystals Si and Ge set.", "warnings": ["There is no value at a lower density, so how far the results are from a lone dopant's is untested."], "dopant_density_in_1e14_per_cm2": 1.95, "segregation_energy_eV": {"from the interior of Si": {"r2SCAN": -0.01, "HSE06": -0.01}, "from the interior of Ge": {"r2SCAN": -1.39, "HSE06": -1.38}}, "band_offset_shift_eV": {"r2SCAN": -0.03, "HSE06": -0.04}, "lowest_site_at_the_interface": {"relaxed_in": "r2SCAN", "place": "the interface", "sort": "as an interstitial", "height_over_the_boundary_A": -3.2, "neighbours": "2 Si at 1.61 Å"}, "partition_energy_eV": {"inside Ge less inside Si": {"r2SCAN": 1.38, "HSE06": 1.37}}, "band_offsets_eV": {"r2SCAN": {"clean": {"valence": 0.84, "conduction": 0.27}, "doped": {"valence": 0.81, "conduction": 0.24}}, "HSE06": {"clean": {"valence": 0.95, "conduction": 0.35}, "doped": {"valence": 0.91, "conduction": 0.31}}}, "sites": [{"relaxed_in": "r2SCAN", "place": "the interior of Si", "sort": "as an interstitial", "height_over_the_boundary_A": -15.7, "neighbours": "2 Si at 1.61 Å", "counts_as_the_interface": false, "energy_eV": {"r2SCAN": 0.01, "HSE06": 0.01}}, {"relaxed_in": "r2SCAN", "place": "the interface", "sort": "as an interstitial", "height_over_the_boundary_A": -3.2, "neighbours": "2 Si at 1.61 Å", "counts_as_the_interface": true, "energy_eV": {"r2SCAN": 0.0, "HSE06": 0.0}, "band_offset_shift_eV": {"r2SCAN": -0.03, "HSE06": -0.04}}, {"relaxed_in": "r2SCAN", "place": "the interface", "sort": "as an interstitial", "height_over_the_boundary_A": -2.6, "neighbours": "2 Si at 1.72 to 1.73 Å", "counts_as_the_interface": true, "energy_eV": {"r2SCAN": 3.03}, "band_offset_shift_eV": {"r2SCAN": null}}, {"relaxed_in": "r2SCAN", "place": "the interface", "sort": "as an interstitial", "height_over_the_boundary_A": -1.4, "neighbours": "2 Si at 1.63 Å", "counts_as_the_interface": true, "energy_eV": {"r2SCAN": 0.24}, "band_offset_shift_eV": {"r2SCAN": 0.01}}, {"relaxed_in": "r2SCAN", "place": "the interface", "sort": "as an interstitial", "height_over_the_boundary_A": 0.1, "neighbours": "1 Si at 1.61 Å and 1 Ge at 1.78 Å", "counts_as_the_interface": true, "energy_eV": {"r2SCAN": 0.64}, "band_offset_shift_eV": {"r2SCAN": -0.12}}, {"relaxed_in": "r2SCAN", "place": "the interior of Ge", "sort": "as an interstitial", "height_over_the_boundary_A": 13.3, "neighbours": "2 Ge at 1.77 Å", "counts_as_the_interface": false, "energy_eV": {"r2SCAN": 1.39, "HSE06": 1.38}}], "change_in_an_electrons_potential_energy": {"about": "In r²SCAN, with the dopant on that lowest site: the median over the other atoms in slices of 4 Å, against the deep atoms of Si.", "height_over_the_boundary_A": [-27, -22, -17, -14, -10, -6, -2, 2, 6, 10, 14, 18, 22, 26, 29], "eV": [-0.01, 0.0, 0.0, 0.0, -0.02, -0.01, -0.06, -0.02, -0.02, -0.02, -0.02, -0.02, -0.01, -0.01, -0.01]}, "why_null": ["For a shift in sites: the doped cell has a partly filled band or bent bands, so that the shift depends on where it's read."], "structures": {"about": "Cartesian positions in Å, both relaxed in r²SCAN. The doped one has the lowest site at the interface, and began from PET-MAD's relaxed structure. Atoms count from 1.", "cell": [[7.6995, 0.0, 0.0], [-3.8497, 6.668, 0.0], [0.0, 0.0, 58.1917]], "boundary_z": 27.82, "clean": ["Si 0.001 -0.001 0.702", "Si -1.924 3.333 0.703", "Si 3.851 0.000 0.702", "Si 1.926 3.333 0.702", "Si 0.001 2.222 1.483", "Si -1.924 5.556 1.483", "Si 3.851 2.222 1.483", "Si 1.926 5.556 1.483", "Si 0.001 2.222 3.841", "Si -1.924 5.556 3.841", "Si 3.850 2.222 3.841", "Si 1.925 5.556 3.841", "Si 1.926 1.111 4.627", "Si 0.001 4.445 4.627", "Si 5.775 1.111 4.627", "Si 3.850 4.445 4.627", "Si 1.925 1.111 6.984", "Si 0.000 4.445 6.984", "Si 5.774 1.111 6.983", "Si 3.850 4.445 6.983", "Si 0.000 0.000 7.769", "Si -1.925 3.334 7.769", "Si 3.850 0.000 7.769", "Si 1.925 3.334 7.769", "Si -0.001 0.000 10.125", "Si -1.926 3.334 10.125", "Si 3.849 0.000 10.125", "Si 1.924 3.334 10.125", "Si 0.000 2.223 10.910", "Si -1.925 5.557 10.911", "Si 3.849 2.223 10.911", "Si 1.924 5.557 10.911", "Si -0.001 2.223 13.267", "Si -1.926 5.557 13.267", "Si 3.848 2.223 13.267", "Si 1.924 5.557 13.267", "Si 1.924 1.112 14.052", "Si -0.001 4.446 14.052", "Si 5.774 1.112 14.052", "Si 3.849 4.446 14.052", "Si 1.923 1.112 16.409", "Si -0.002 4.446 16.409", "Si 5.773 1.112 16.409", "Si 3.848 4.446 16.409", "Si -0.001 0.001 17.194", "Si -1.926 3.335 17.194", "Si 3.848 0.001 17.194", "Si 1.923 3.335 17.194", "Si -0.002 0.001 19.551", "Si -1.927 3.335 19.551", "Si 3.848 0.001 19.551", "Si 1.923 3.335 19.551", "Si -0.002 2.224 20.336", "Si -1.927 5.558 20.336", "Si 3.848 2.224 20.336", "Si 1.923 5.558 20.336", "Si -0.003 2.224 22.693", "Si -1.928 5.558 22.693", "Si 3.847 2.224 22.693", "Si 1.922 5.558 22.693", "Si 1.922 1.113 23.478", "Si -0.002 4.447 23.478", "Si 5.772 1.113 23.478", "Si 3.847 4.447 23.478", "Si 1.922 1.113 25.837", "Si -0.003 4.447 25.837", "Si 5.772 1.113 25.837", "Si 3.847 4.447 25.837", "Si -0.003 0.001 26.617", "Si -1.927 3.335 26.617", "Si 3.847 0.002 26.617", "Si 1.922 3.335 26.617", "Ge -0.003 0.001 29.015", "Ge -1.927 3.336 29.015", "Ge 3.847 0.002 29.015", "Ge 1.922 3.335 29.015", "Ge -0.002 2.224 29.899", "Ge -1.927 5.558 29.899", "Ge 3.847 2.224 29.899", "Ge 1.922 5.558 29.899", "Ge -0.003 2.223 32.340", "Ge -1.928 5.557 32.340", "Ge 3.847 2.224 32.340", "Ge 1.922 5.558 32.340", "Ge 1.923 1.112 33.221", "Ge -0.002 4.446 33.221", "Ge 5.772 1.112 33.221", "Ge 3.847 4.446 33.221", "Ge 1.923 1.112 35.664", "Ge -0.002 4.446 35.665", "Ge 5.772 1.112 35.664", "Ge 3.847 4.446 35.664", "Ge -0.002 0.001 36.546", "Ge -1.927 3.335 36.546", "Ge 3.848 0.001 36.546", "Ge 1.923 3.334 36.546", "Ge -0.002 0.001 38.989", "Ge -1.926 3.334 38.990", "Ge 3.848 0.000 38.990", "Ge 1.924 3.334 38.990", "Ge -0.001 2.223 39.871", "Ge -1.926 5.557 39.871", "Ge 3.849 2.223 39.871", "Ge 1.924 5.557 39.871", "Ge -0.001 2.222 42.315", "Ge -1.926 5.557 42.315", "Ge 3.849 2.223 42.315", "Ge 1.924 5.556 42.315", "Ge 1.925 1.111 43.196", "Ge -0.001 4.445 43.196", "Ge 5.774 1.111 43.196", "Ge 3.849 4.445 43.196", "Ge 1.925 1.111 45.640", "Ge 0.000 4.445 45.640", "Ge 5.775 1.111 45.640", "Ge 3.850 4.445 45.640", "Ge 0.000 -0.001 46.521", "Ge -1.925 3.333 46.522", "Ge 3.850 -0.001 46.521", "Ge 1.925 3.334 46.522", "Ge 0.001 -0.001 48.965", "Ge -1.924 3.333 48.965", "Ge 3.850 -0.001 48.965", "Ge 1.925 3.333 48.965", "Ge 0.001 2.222 49.847", "Ge -1.924 5.556 49.847", "Ge 3.851 2.221 49.847", "Ge 1.926 5.556 49.847", "Ge 0.001 2.222 52.290", "Ge -1.924 5.556 52.290", "Ge 3.850 2.222 52.290", "Ge 1.926 5.556 52.290", "Ge 1.926 1.110 53.171", "Ge 0.001 4.444 53.171", "Ge 5.776 1.111 53.171", "Ge 3.851 4.444 53.171", "Ge 1.926 1.111 55.612", "Ge 0.001 4.445 55.612", "Ge 5.775 1.111 55.612", "Ge 3.851 4.445 55.612", "Ge 0.001 -0.001 56.497", "Ge -1.924 3.333 56.497", "Ge 3.851 -0.001 56.497", "Ge 1.926 3.333 56.497"], "doped": ["Si 0.007 -0.009 0.640", "Si -1.918 3.325 0.639", "Si 3.857 -0.009 0.640", "Si 1.932 3.325 0.639", "Si 0.007 2.213 1.412", "Si -1.917 5.547 1.412", "Si 3.858 2.213 1.412", "Si 1.933 5.547 1.414", "Si 0.007 2.214 3.764", "Si -1.918 5.547 3.764", "Si 3.857 2.214 3.764", "Si 1.932 5.548 3.766", "Si 1.932 1.102 4.540", "Si 0.007 4.436 4.544", "Si 5.782 1.103 4.543", "Si 3.858 4.436 4.543", "Si 1.931 1.103 6.889", "Si 0.006 4.436 6.894", "Si 5.781 1.103 6.894", "Si 3.857 4.436 6.894", "Si 0.008 -0.008 7.669", "Si -1.918 3.325 7.675", "Si 3.855 -0.008 7.669", "Si 1.932 3.324 7.670", "Si 0.008 -0.007 10.018", "Si -1.919 3.326 10.027", "Si 3.853 -0.007 10.019", "Si 1.930 3.324 10.019", "Si 0.007 2.213 10.803", "Si -1.919 5.550 10.803", "Si 3.854 2.213 10.803", "Si 1.931 5.549 10.786", "Si 0.007 2.213 13.155", "Si -1.920 5.551 13.155", "Si 3.852 2.214 13.155", "Si 1.930 5.549 13.131", "Si 1.930 1.103 13.945", "Si 0.012 4.441 13.920", "Si 5.780 1.096 13.923", "Si 3.848 4.441 13.921", "Si 1.928 1.104 16.301", "Si 0.014 4.444 16.267", "Si 5.778 1.093 16.271", "Si 3.843 4.444 16.269", "Si 0.000 -0.010 17.076", "Si -1.920 3.328 16.995", "Si 3.857 -0.011 17.075", "Si 1.928 3.331 17.074", "Si -0.004 -0.011 19.435", "Si -1.920 3.332 19.320", "Si 3.858 -0.011 19.433", "Si 1.927 3.334 19.432", "Si -0.031 2.235 20.163", "Si -1.922 5.515 20.169", "Si 3.889 2.236 20.154", "Si 1.927 5.548 20.247", "Si -0.057 2.243 22.510", "Si -1.928 5.486 22.519", "Si 3.903 2.244 22.497", "Si 1.922 5.547 22.616", "Si 1.926 1.106 23.016", "Si 0.002 4.436 23.419", "Si 5.770 1.099 23.414", "Si 3.842 4.433 23.417", "Si 1.926 1.107 26.239", "Si -0.003 4.434 25.824", "Si 5.769 1.105 25.818", "Si 3.845 4.431 25.819", "Si -0.057 -0.041 26.719", "Si -1.928 3.325 26.611", "Si 3.904 -0.043 26.732", "Si 1.921 3.391 26.742", "Ge -0.039 -0.027 29.108", "Ge -1.929 3.329 29.020", "Ge 3.892 -0.030 29.118", "Ge 1.923 3.380 29.125", "Ge -0.010 2.222 29.933", "Ge -1.925 5.544 29.932", "Ge 3.855 2.220 29.936", "Ge 1.929 5.556 30.082", "Ge -0.006 2.219 32.375", "Ge -1.924 5.547 32.375", "Ge 3.855 2.221 32.378", "Ge 1.927 5.554 32.486", "Ge 1.925 1.107 33.244", "Ge -0.015 4.430 33.283", "Ge 5.775 1.126 33.289", "Ge 3.868 4.432 33.287", "Ge 1.925 1.106 35.687", "Ge -0.008 4.434 35.717", "Ge 5.776 1.117 35.721", "Ge 3.861 4.435 35.719", "Ge 0.005 -0.004 36.577", "Ge -1.922 3.329 36.613", "Ge 3.847 -0.004 36.575", "Ge 1.927 3.325 36.575", "Ge 0.005 -0.005 39.015", "Ge -1.922 3.328 39.041", "Ge 3.850 -0.005 39.013", "Ge 1.928 3.326 39.013", "Ge 0.008 2.214 39.898", "Ge -1.922 5.555 39.898", "Ge 3.849 2.214 39.896", "Ge 1.928 5.551 39.884", "Ge 0.007 2.215 42.332", "Ge -1.921 5.553 42.333", "Ge 3.851 2.215 42.331", "Ge 1.928 5.550 42.322", "Ge 1.930 1.104 43.211", "Ge 0.005 4.439 43.202", "Ge 5.779 1.103 43.201", "Ge 3.853 4.439 43.201", "Ge 1.930 1.104 45.644", "Ge 0.006 4.438 45.638", "Ge 5.780 1.103 45.637", "Ge 3.854 4.438 45.637", "Ge 0.005 -0.008 46.514", "Ge -1.919 3.326 46.510", "Ge 3.857 -0.008 46.514", "Ge 1.931 3.327 46.514", "Ge 0.006 -0.008 48.949", "Ge -1.919 3.326 48.946", "Ge 3.857 -0.008 48.949", "Ge 1.931 3.327 48.949", "Ge 0.006 2.214 49.821", "Ge -1.918 5.548 49.821", "Ge 3.857 2.214 49.822", "Ge 1.932 5.548 49.824", "Ge 0.007 2.214 52.257", "Ge -1.918 5.548 52.257", "Ge 3.857 2.214 52.257", "Ge 1.932 5.548 52.259", "Ge 1.932 1.103 53.130", "Ge 0.007 4.436 53.131", "Ge 5.782 1.103 53.131", "Ge 3.857 4.436 53.131", "Ge 1.932 1.102 55.563", "Ge 0.007 4.436 55.564", "Ge 5.782 1.103 55.564", "Ge 3.857 4.436 55.564", "Ge 0.008 -0.009 56.441", "Ge -1.917 3.325 56.441", "Ge 3.857 -0.009 56.441", "Ge 1.932 3.325 56.441", "O 1.961 1.154 24.627"]}, "run_times": ["r²SCAN relaxation in our DFT code, 30 runs (144 to 145 atoms): 101 to 652 s each on 16 vCPUs (AMD EPYC).", "search of the dopant's sites with the learned potential PET-MAD (144 atoms): 442 s on 16 vCPUs (AMD EPYC).", "r²SCAN single point in our DFT code, 15 runs (2 to 145 atoms): 6 to 243 s each on 16 vCPUs (AMD EPYC).", "r²SCAN single point in our DFT code, 7 runs (144 to 145 atoms): 250 to 551 s each on 32 vCPUs (AMD EPYC).", "HSE06 single point in our DFT code (144 atoms): 297 s on 60 vCPUs (Intel Xeon).", "HSE06 single point in our DFT code, 3 runs (145 atoms): 236 to 331 s each on 32 vCPUs (AMD EPYC, Intel Xeon).", "HSE06 single point in our DFT code, 4 runs (144 to 145 atoms): 142 to 178 s each on 16 vCPUs (AMD EPYC).", "r²SCAN band edges of a bulk crystal in our DFT code, 4 runs (2 atoms): 3 to 5 s each on 16 vCPUs (AMD EPYC).", "HSE06 band edges of a bulk crystal in our DFT code, 2 runs (2 atoms): 6 to 8 s each on 16 vCPUs (AMD EPYC)."]}